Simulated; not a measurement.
{"formula": "SrCoPdAl5", "space_group": "Imm2", "property": "orbital make-up of the electronic states", "method": {"name": "r²SCAN, with Löwdin's projections of the states", "program": "our DFT code", "known_error": "In our tests on 61 crystals, our DFT code and VASP agreed within 0.05 eV on a centre and 1 point on a share nine times in ten, but another choice of orbitals often changes a share by 10 to 60% of itself, and typically moves a centre by 0.1 eV, or by 0.3 for an early metal's d and 0.7 for a metal's p."}, "notes": ["Our DFT code projects the states on free atoms' orbitals, made orthogonal by Löwdin's method, and our own script averages over energy, so counts and shares are approximate.", "A shell's centre is the mean energy of the middle 80% of its filled states, over all its element's atoms, and its marks are the means around their 10% and 90% points. Its count includes its share of the bonds, so a formally empty shell has one too.", "Energies are from the Fermi level, and states are counted down to −12 eV, or −17 for Al 3p. A shell may have gaps between its marks, so its centre is a mean and needn't be a level. Weight in a distant band can pull a mark far out, and the centre too.", "Densities of states are of both spins, and are converged to about 5%, except beside narrow peaks and in dips. Those at the Fermi level are averaged over about 0.1 eV, so beside a steep edge they take in its tail.", "The rest of the states lies in shells that aren't named, such as most elements' outer s, or in no orbital, as between the atoms. Most metals' empty p shells aren't projected on, so their neighbours' counts and shares take in part of that weight.", "The empty d shell of Sr is projected on for the shares, and not for the counts.", "The d shell of Sr is wide enough to take in part of the neighbours' states, so its weight at the Fermi level can be too high.", "The remaining notes are on the crystal's structure and ground state.", "r²SCAN puts the magnetic metals Cr, Fe and Co too low in energy beside many of their compounds, so one that has been made can seem unstable, most of all where that element is among its competing phases."], "structure": {"cell": {"a": 4.05, "b": 7.227, "c": 9.937}, "sites": [["Sr", "2a", 0, 0, 0], ["Co", "2b", 0, 0.5, 0.2328], ["Pd", "2b", 0, 0.5, 0.7664], ["Al", "2b", 0, 0.5, 0.0071], ["Al", "4d", 0, 0.1799, 0.6657], ["Al", "4d", 0, 0.199, 0.3398]], "relaxed_in": "r²SCAN", "starting_structure": "a calculated one from the Open Quantum Materials Database"}, "values": {"filled_shells": {"Co 3d": {"electrons_per_atom": 8.1, "centre_eV": -1.53, "lower_mark_eV": -2.8, "upper_mark_eV": -0.5}, "Pd 4d": {"electrons_per_atom": 9.3, "centre_eV": -4.29, "lower_mark_eV": -5.5, "upper_mark_eV": -2.6}, "Al 3p": {"electrons_per_atom": 2.3, "centre_eV": -3.13, "lower_mark_eV": -7.1, "upper_mark_eV": -0.5}}, "states_at_the_fermi_level_per_eV_per_atom": 0.47, "mean_states_per_eV_per_atom_in_ranges_from_the_fermi_level": {"−1.5 to 0 eV": 0.67, "−0.3 to 0 eV": 0.5, "0 to 0.3 eV": 0.41, "0 to 1.5 eV": 0.29}, "shares_at_the_fermi_level_percent": {"Al 3p": 45, "Co 3d": 29, "Sr 4d": 10, "Pd 4d": 4, "the rest": 12}, "states_at_the_fermi_level_per_eV_per_atom_of_its_element": {"Sr 4d": 0.37, "Co 3d": 1.1, "Pd 4d": 0.15, "Al 3p": 0.34}}, "ground_state": {"method": "r²SCAN", "program": "our DFT code", "energy_above_hull_meV_per_atom": 58, "magnetic_order": "none"}, "notes_on_the_results": {"notes": ["Within 1.5 eV of the Fermi level the density of states, per eV and atom and averaged over about 0.1 eV, is highest (0.84) at −1.15 eV. It stays above half of that from −2.98 to +0.13 eV, which reaches beyond those 1.5 eV. Within 1.5 eV of the Fermi level it is lowest (0.23) at +1.35 eV."]}, "run_times": {"this_property": ["Our DFT code, r²SCAN single point with density of states, 2 runs (8 atoms, 10×10×10 k-mesh, 19×19×19 k-mesh for the density of states): 60 to 63 s each on 16 vCPUs (AMD EPYC).", "Of these, the runs added for the analysis of the shells (methods run: r²SCAN) used 16 vCPU-minutes.", "Of these, the runs added for the analysis of the Fermi level (methods run: r²SCAN) used 17 vCPU-minutes.", "A calculation may also rest on runs that weren't added for it."]}}